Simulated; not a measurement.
{"formula": "C20H26N4", "space_group": "P-1", "property": "refractive index and optical absorption", "method": {"name": "r²SCAN+rVV10 by independent particles, moved to HSE06's gap, without excitons, local fields, phonons or spin–orbit coupling", "program": "dft", "known_error": "In our tests on three crystals of molecules or rare-gas atoms the refractive index was 6 to 9% too high, partly because their relaxed cells are denser than the measured ones."}, "notes": ["Local fields, which are strong in a molecule or a molecular ion, would lower the index most along its bonds, and can halve the birefringence.", "The onsets rest on HSE06's gap, which is too narrow in such crystals, and leave out excitons, which lower a real edge and so take back much of that error, or reverse it. In our two tests, that gap lay 0.3 and 0.4 eV above the measured edge of absorption.", "The remaining notes are on the crystal's structure and ground state.", "In a crystal of molecules, the gap in r²SCAN+rVV10 was typically 35 to 45% narrower than by G₀W₀ in our tests."], "structure": {"cell": {"a": 6.785, "b": 7.72, "c": 9.708, "alpha": 67.97, "beta": 90.55, "gamma": 64.77}, "sites": [["C", "2i", 0.0136, 0.3966, 0.3772], ["C", "2i", 0.1092, 0.5123, 0.2821], ["C", "2i", 0.176, 0.0268, 0.1297], ["C", "2i", 0.2488, 0.3811, 0.2208], ["C", "2i", 0.3114, 0.4907, 0.9548], ["C", "2i", 0.3357, 0.0021, 0.2562], ["C", "2i", 0.3676, 0.8164, 0.4033], ["C", "2i", 0.3802, 0.4359, 0.1078], ["C", "2i", 0.4304, 0.5532, 0.8484], ["C", "2i", 0.4377, 0.0368, 0.7855], ["H", "2i", 0.0155, 0.0518, 0.1619], ["H", "2i", 0.0817, 0.67, 0.258], ["H", "2i", 0.1063, 0.5581, 0.5544], ["H", "2i", 0.163, 0.4859, 0.9182], ["H", "2i", 0.1484, 0.1606, 0.0239], ["H", "2i", 0.2104, 0.8392, 0.4395], ["H", "2i", 0.2459, 0.8845, 0.1091], ["H", "2i", 0.329, 0.0393, 0.7001], ["H", "2i", 0.3614, 0.1912, 0.7888], ["H", "2i", 0.3725, 0.5993, 0.7297], ["H", "2i", 0.439, 0.6734, 0.3838], ["H", "2i", 0.4493, 0.9207, 0.8963], ["H", "2i", 0.4828, 0.797, 0.4939], ["N", "2i", 0.0884, 0.2073, 0.3773], ["N", "2i", 0.2333, 0.1974, 0.2829]], "relaxed_in": "r²SCAN+rVV10", "starting_structure": "a measured one from the Crystallography Open Database"}, "values": {"refractive_index_at_long_wavelengths": 1.72, "electronic_permittivity": 2.96, "refractive_index_at_589_nm": 1.75, "refractive_index_at_589_nm_by_polarisation": {"at 54° from a": 1.65, "at 20° from b": 1.74, "at 41° from a": 1.86}, "birefringence_at_long_wavelengths": 0.192, "birefringence_at_589_nm": 0.214, "abbe_number": 31, "onset_of_direct_absorption_at_1_per_μm_eV": 5.03, "onset_above_band_gap_eV": 0.12, "onset_of_direct_absorption_at_10_per_μm_eV": 5.06, "direct_absorption_at_589_nm_per_μm": 0, "efficiency_of_an_ideal_solar_cell_0.5_μm_thick_by_direct_absorption_percent": 0.0}, "ground_state": {"method": "r²SCAN+rVV10", "program": "dft", "energy_above_hull_meV_per_atom": 154, "magnetic_order": "none"}, "notes_on_the_results": {"notes": ["Every transition is moved up by 0.82 eV, which makes the least direct gap 5.03 eV, as in HSE06. The band gap in HSE06 is 4.91 eV, and without phonons nothing is absorbed between the two.", "The transition across r²SCAN+rVV10's least direct gap, at Γ, is allowed: its Kane energy 2|p|²/m is 1.82 eV, as a mean over polarisations.", "Some polarisation reaches 1 per μm at 5.03 eV, and at 5.27 eV all of them do, a spread of 0.23 eV. The first polarisation lies at 30° from a and the last at 37° from b, 86° apart.", "Up to 12 eV, the mean ε₂, smoothed by 0.1 eV, has peaks of 2.4 at 5.2 eV, 3.2 at 6.4 eV and 2.1 at 7.5 eV.", "The remaining notes are on the crystal's structure and ground state.", "Its volume ends 8% smaller than in the measured structure from which it began. The calculation leaves out thermal and zero-point expansion."]}, "run_times": {"this_property": ["HSE06 single point with band energies (50 atoms, 18 k-points, bands at 6 k-points): 22 s on 16 vCPUs (AMD EPYC).", "r²SCAN+rVV10 single point with independent-particle optics (50 atoms, 48 k-points, 173 bands, k·p interpolation between the k-points): 38 s on 16 vCPUs (AMD EPYC).", "r²SCAN+rVV10 single point with independent-particle optics (50 atoms, 48 k-points, 1 k-point for the optics, 72 empty bands): 23 s on 16 vCPUs (AMD EPYC).", "Together these used 22 vCPU-minutes."]}}